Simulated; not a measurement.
{"formula": "BeTe", "space_group": "F-43m", "property": "core-level shift in X-ray photoemission", "of": {"line": "Te 3d", "reference": "NiTe₂, in space group 164"}, "method": {"name": "r²SCAN without spin–orbit coupling, with a core electron taken out of one atom in a supercell of 32 atoms, and the valence electrons relaxed (ΔSCF). Our own script subtracts the reference crystal's result", "program": "VASP 6.6.1, with our DFT code and pydefect 0.10.1 for a charged supercell's images", "known_error": "In our tests on 31 lines of mostly covalent crystals with a gap and no oxygen or halogen, it missed the measured shifts by 0.3 eV on average, usually too high, and by about 0.9 in diamond, AlN and ZnS, while in ionic oxides most shifts were about 1 eV too high."}, "notes": ["The hole leaves the supercell charged. The screening part includes a correction of +0.34 eV for its periodic images, with the electrons' permittivity of 6.9 that our DFT code gives in r²SCAN.", "Counted from the valence band's top, as the known error's measurements of such crystals are too, a shift tells as much of that top as of the atom's charge. Counted from the Fermi level, as most spectra are, the line would lie higher by up to that top's real distance from the conduction band. The top is r²SCAN's, whose error differs between kinds of state, so a small shift between two crystals with unlike tops may be the functional's.", "If the valence band's top is mainly of the p states of Te, spin–orbit coupling would raise it, and the shift with it, by tenths of an eV.", "A positive shift is a higher binding energy than the reference's. The initial-state part is from the level's depth in the ground state, and the screening part is positive where the hole is screened less well than in the reference. Satellites, vibrations and surfaces are left out.", "The level's depth is from the crystal's own cell, and the screening part from two runs of the supercell with the same settings, with the hole and without. There the hole's atom is a species of its own, and the others may have softer PAW files.", "The reference was calculated at its measured structure.", "The remaining notes are on the crystal's structure and ground state.", "The gap in r²SCAN is typically 20 to 30% too narrow, by our tests.", "With spin–orbit coupling a gap in r²SCAN is usually too narrow, so it needn't be nearer the real one than the gap without."], "structure": {"cell": {"a": 5.658}, "sites": [["Be", "4a", 0, 0, 0], ["Te", "4c", 0.25, 0.25, 0.25]], "relaxed_in": "r²SCAN", "starting_structure": "a calculated one from the Materials Project"}, "values": {"binding_energy_from_the_valence_band_top_eV": 572.51, "binding_energy_shift_eV": -0.11, "initial_state_part_eV": -1.38, "screening_part_eV": 1.28, "counted_from": "the valence band's top", "reference_counted_from": "the Fermi level"}, "ground_state": {"method": "r²SCAN", "program": "our DFT code", "energy_above_hull_meV_per_atom": 0, "magnetic_order": "none"}, "run_times": {"this_property": ["Our DFT code, r²SCAN DFPT permittivity and Born charges with their ground state (2 atoms, 7×7×7 k-mesh, 7×7×7 k-mesh for the density and further k-points of its own for the field's response): 13 s on 4 vCPUs (Intel Xeon).", "pydefect, image-charge correction: 2 s on 4 vCPUs (Intel Xeon).", "Its runs, timed or not, include those on its reference."]}}